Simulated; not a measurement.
{"material": "amorphous Tm₁O₁.₀₉N₀.₂₇ on Si", "family": "amorphous insulators on silicon, germanium and other cubic channels", "design": {"channel": "Si", "host": "Tm", "guest": null, "share": 0.3, "nitrogen": 0.2}, "what": "one periodic stack of amorphous Tm₁O₁.₀₉N₀.₂₇ and Si(001), with two interfaces", "formula": "Tm48N16O64Si88", "method": "A stack is periodic, with two abrupt interfaces on Si(001), and has no native oxide, interlayer, hydrogen or fixed charge. The insulator has just enough extra anions to take the electrons of the faces' cut bonds. The insulator was melted and quenched between the faces by the learned potential PET-MAD, with every mass set to 25 u, under restraints that keep the channel whole, its back bonds free of anions, the anions apart and the film unpolarised. Then r²SCAN relaxed it for up to about eight steps at one k-point, with the channel's inner planes held, and lined up the two sides by the potentials at their atoms. The insulator's edges are medians over 6 cells of the glass alone, which PET-MAD quenched and r²SCAN relaxed. They are from PBE0 with 1/ε∞ of exact exchange, in one snapshot of PET-MAD's zero-point and 300 K vibrations. The channel's edges are HSE06's at r²SCAN's lattice, with the valence edge raised as spin–orbit coupling raises r²SCAN's. The code is our DFT code, but for the channel's lattice and spin–orbit shift and the glass's ε∞, which are VASP's.", "check_against_measurements": {"summary": "This method failed its check, against internal photoemission from one group on 12 channels and photoemission from seven groups on silicon. Between channels, a change in the insulator's conduction edge over the channel's valence edge was 0.68 eV off (root mean square), where 0.5 was allowed and predicting no change gives 0.70. A change of insulator was 0.69 eV off for electrons, against 0.64, and 0.87 for holes, against 0.92. Without silica, both were about twice as far off as predicting no change. Against internal photoemission, the conduction edges of insulators other than silica lay 0.5 eV too low on silicon, on average, and 0.5 eV too high on germanium. Barriers for holes were 0.7 eV too high on average, and Al₂O₃'s and HfO₂'s on silicon 0.9 to 2.3 eV too high. Nine of the alloy channels weren't compared, SiGe among them. The channel's gap, which the barrier for electrons subtracts, is unchecked, as are the density, the permittivity and the bonds.", "properties": {}}, "known_limit": "Where our DFT code holds a lanthanide's 4f shell in the core, it uses pslibrary's PAW files with an added f projector. That projector was set by agreement with VASP, so a repeat in VASP isn't wholly independent.", "caveats": ["The potential feels no long-range field, and it sets where the ions near the interface end up, and so the interface's dipole. Melting eight pairs again in r²SCAN moved their mean barriers by up to 0.7 eV, and the standard errors leave that out.", "A stack has a gap if r²SCAN gives it over 0.3 eV at its one k-point. The others are averaged in, and the mean is unsound if they are the majority.", "The learned potential treated Tm as Lu. DFT has Tm with its 4f shell in the core, so the edges leave out any 4f levels.", "By our own rule, a cell is partly crystallised if its cations' strongest Bragg peak is over half a perfect crystal's. Glassy ones have 0.15 to 0.4 of it, and some lie between.", "The hybrid's gaps of these glasses can miss those of real films by about 2 eV either way. Silica's is 9.9 eV against a measured 8.9 (Afanas'ev and Stesmans, 2000)."], "this_stack": {"electron_barrier_ev": 1.065, "hole_barrier_ev": 1.824, "r2scan_gap_at_one_k_point_ev": 0.296}, "mean_of_all_stacks": {"electron_barrier_ev": 1.299, "hole_barrier_ev": 1.587, "percent_with_a_gap": 70.0}, "partly_crystallised": false, "strongest_bragg_peak_of_the_cations": 0.23, "mean_atom_of_the_channel_faces": {"bonds_to_insulator_anions": 1.938, "bonds_to_insulator_cations": 0.0, "bonds_along_the_face": 0.0, "share_with_under_four_bonds": 0.062}, "largest_force_left_ev_angstrom": 0.246, "quench_ps": 13.8, "structure_from_learned_potential": {"lattice_angstrom": [[10.88, 0.0, 0.0], [0.0, 10.88, 0.0], [0.0, 0.0, 31.262]], "sites_fractional": [["Si", 0.974, 0.9517, 0.438], ["Si", 0.2628, 0.2582, 0.431], ["Si", 0.9668, 0.4783, 0.4341], ["Si", 0.2733, 0.769, 0.445], ["Si", 0.4575, 0.9826, 0.4353], ["Si", 0.7699, 0.261, 0.4379], ["Si", 0.4661, 0.475, 0.4478], ["Si", 0.7502, 0.7536, 0.4333], ["Si", 0.1182, 0.3745, 0.392], ["Si", 0.3692, 0.122, 0.3864], ["Si", 0.1287, 0.8644, 0.3941], ["Si", 0.3707, 0.6192, 0.3981], ["Si", 0.6172, 0.3726, 0.3985], ["Si", 0.8774, 0.1151, 0.3953], ["Si", 0.6162, 0.8798, 0.3936], ["Si", 0.8625, 0.6186, 0.3893], ["Si", 0.9977, 0.2433, 0.3493], ["Si", 0.2418, 0.9941, 0.3473], ["Si", 0.9997, 0.7447, 0.3491], ["Si", 0.248, 0.5011, 0.35], ["Si", 0.5026, 0.2503, 0.3489], ["Si", 0.747, 0.9995, 0.3495], ["Si", 0.4958, 0.7453, 0.3511], ["Si", 0.7384, 0.4912, 0.3487], ["Si", 0.125, 0.125, 0.3045], ["Si", 0.375, 0.375, 0.3045], ["Si", 0.125, 0.625, 0.3045], ["Si", 0.375, 0.875, 0.3045], ["Si", 0.625, 0.125, 0.3045], ["Si", 0.875, 0.375, 0.3045], ["Si", 0.625, 0.625, 0.3045], ["Si", 0.875, 0.875, 0.3045], ["Si", 0.0, 0.0, 0.261], ["Si", 0.25, 0.25, 0.261], ["Si", 0.0, 0.5, 0.261], ["Si", 0.25, 0.75, 0.261], ["Si", 0.5, 0.0, 0.261], ["Si", 0.75, 0.25, 0.261], ["Si", 0.5, 0.5, 0.261], ["Si", 0.75, 0.75, 0.261], ["Si", 0.125, 0.375, 0.2175], ["Si", 0.375, 0.125, 0.2175], ["Si", 0.125, 0.875, 0.2175], ["Si", 0.375, 0.625, 0.2175], ["Si", 0.625, 0.375, 0.2175], ["Si", 0.875, 0.125, 0.2175], ["Si", 0.625, 0.875, 0.2175], ["Si", 0.875, 0.625, 0.2175], ["Si", 0.0, 0.25, 0.174], ["Si", 0.25, 0.0, 0.174], ["Si", 0.0, 0.75, 0.174], ["Si", 0.25, 0.5, 0.174], ["Si", 0.5, 0.25, 0.174], ["Si", 0.75, 0.0, 0.174], ["Si", 0.5, 0.75, 0.174], ["Si", 0.75, 0.5, 0.174], ["Si", 0.125, 0.125, 0.1305], ["Si", 0.375, 0.375, 0.1305], ["Si", 0.125, 0.625, 0.1305], ["Si", 0.375, 0.875, 0.1305], ["Si", 0.625, 0.125, 0.1305], ["Si", 0.875, 0.375, 0.1305], ["Si", 0.625, 0.625, 0.1305], ["Si", 0.875, 0.875, 0.1305], ["Si", 0.0009, 0.9985, 0.085], ["Si", 0.2449, 0.252, 0.087], ["Si", 0.9983, 0.5047, 0.0844], ["Si", 0.2489, 0.7528, 0.0846], ["Si", 0.5015, 0.9986, 0.085], ["Si", 0.7499, 0.2497, 0.0868], ["Si", 0.4978, 0.5037, 0.0893], ["Si", 0.7534, 0.7508, 0.0853], ["Si", 0.1229, 0.3765, 0.0407], ["Si", 0.3673, 0.1243, 0.0441], ["Si", 0.1238, 0.8755, 0.0383], ["Si", 0.3883, 0.6331, 0.0437], ["Si", 0.6217, 0.38, 0.0471], ["Si", 0.8721, 0.1257, 0.0413], ["Si", 0.6285, 0.8726, 0.0398], ["Si", 0.884, 0.6383, 0.0387], ["Si", 0.0118, 0.2322, 0.9959], ["Si", 0.2304, 0.0224, 0.9954], ["Si", 0.9909, 0.7814, 0.9854], ["Si", 0.2853, 0.4818, 0.0055], ["Si", 0.4758, 0.2707, 0.0049], ["Si", 0.7746, 0.9754, 0.9959], ["Si", 0.5317, 0.7275, 0.9927], ["Si", 0.7263, 0.5275, 0.0051], ["Tm", 0.0127, 0.8271, 0.6305], ["O", 0.8761, 0.5303, 0.7348], ["Tm", 0.0877, 0.1114, 0.5264], ["O", 0.3823, 0.3766, 0.9839], ["N", 0.7116, 0.3129, 0.8922], ["O", 0.8724, 0.3692, 0.4492], ["O", 0.9493, 0.3886, 0.6073], ["O", 0.6078, 0.5781, 0.7341], ["N", 0.4319, 0.7636, 0.5664], ["Tm", 0.7652, 0.9428, 0.7849], ["O", 0.5163, 0.5737, 0.8956], ["O", 0.5998, 0.853, 0.8032], ["O", 0.7111, 0.5927, 0.8331], ["Tm", 0.8805, 0.6785, 0.8516], ["O", 0.0935, 0.1556, 0.6059], ["O", 0.8997, 0.993, 0.6486], ["Tm", 0.7358, 0.2483, 0.9552], ["Tm", 0.7139, 0.0878, 0.5344], ["Tm", 0.1552, 0.3545, 0.5953], ["O", 0.1645, 0.85, 0.7808], ["O", 0.7085, 0.1261, 0.6139], ["Tm", 0.2053, 0.4802, 0.4992], ["N", 0.2365, 0.4327, 0.7948], ["O", 0.6338, 0.5643, 0.573], ["O", 0.2112, 0.3108, 0.8955], ["O", 0.2017, 0.7124, 0.4887], ["Tm", 0.2721, 0.7678, 0.9231], ["O", 0.0422, 0.8041, 0.5627], ["O", 0.755, 0.13, 0.8192], ["Tm", 0.1504, 0.1283, 0.9091], ["O", 0.0301, 0.64, 0.8065], ["O", 0.8956, 0.3555, 0.8012], ["O", 0.2121, 0.1601, 0.4664], ["O", 0.536, 0.1999, 0.9636], ["Tm", 0.4323, 0.4572, 0.784], ["O", 0.0708, 0.8743, 0.698], ["O", 0.9301, 0.2552, 0.696], ["Tm", 0.8897, 0.2875, 0.8669], ["O", 0.7366, 0.7656, 0.8915], ["O", 0.4366, 0.1717, 0.7967], ["Tm", 0.2949, 0.2814, 0.6852], ["O", 0.1228, 0.1321, 0.9839], ["Tm", 0.3879, 0.9852, 0.8256], ["O", 0.1039, 0.5832, 0.7219], ["Tm", 0.2559, 0.9124, 0.7206], ["Tm", 0.2697, 0.5774, 0.6864], ["O", 0.5115, 0.0563, 0.8756], ["O", 0.8355, 0.653, 0.5353], ["N", 0.6324, 0.6201, 0.9767], ["N", 0.3851, 0.8654, 0.4624], ["Tm", 0.44, 0.5699, 0.572], ["Tm", 0.521, 0.175, 0.6194], ["Tm", 0.0103, 0.071, 0.7002], ["Tm", 0.8985, 0.186, 0.6137], ["Tm", 0.3591, 0.463, 0.9039], ["O", 0.2113, 0.101, 0.695], ["Tm", 0.5902, 0.2189, 0.8444], ["O", 0.8208, 0.7901, 0.7438], ["O", 0.2457, 0.5201, 0.5629], ["O", 0.9512, 0.2606, 0.9487], ["Tm", 0.5191, 0.7682, 0.7466], ["O", 0.038, 0.967, 0.4849], ["N", 0.225, 0.6009, 0.8821], ["Tm", 0.3611, 0.1932, 0.5142], ["O", 0.4857, 0.0753, 0.4755], ["O", 0.4452, 0.3654, 0.8487], ["O", 0.167, 0.4153, 0.6622], ["Tm", 0.5536, 0.4581, 0.6808], ["O", 0.3598, 0.8133, 0.8611], ["N", 0.875, 0.8357, 0.4497], ["O", 0.6585, 0.8972, 0.5284], ["O", 0.4312, 0.5706, 0.6411], ["Tm", 0.2411, 0.6728, 0.8204], ["Tm", 0.0541, 0.9934, 0.8194], ["Tm", 0.84, 0.9336, 0.9037], ["O", 0.6179, 0.7941, 0.6763], ["O", 0.4306, 0.6495, 0.7961], ["Tm", 0.9633, 0.4589, 0.6753], ["O", 0.1769, 0.3014, 0.5303], ["Tm", 0.8197, 0.5477, 0.5945], ["N", 0.3536, 0.3642, 0.4619], ["O", 0.5008, 0.5481, 0.4925], ["O", 0.0262, 0.5414, 0.4772], ["Tm", 0.2324, 0.8165, 0.5531], ["O", 0.4992, 0.2625, 0.6835], ["N", 0.0603, 0.7336, 0.9393], ["O", 0.7219, 0.1964, 0.4802], ["O", 0.903, 0.8738, 0.8365], ["O", 0.4199, 0.9542, 0.7541], ["N", 0.272, 0.0193, 0.5474], ["Tm", 0.0103, 0.7438, 0.7453], ["Tm", 0.2799, 0.2667, 0.8315], ["Tm", 0.9784, 0.7382, 0.5023], ["O", 0.3263, 0.2509, 0.618], ["Tm", 0.0501, 0.4686, 0.7771], ["O", 0.3561, 0.7522, 0.7025], ["Tm", 0.7646, 0.663, 0.6925], ["O", 0.7803, 0.4373, 0.9673], ["N", 0.8863, 0.8916, 0.972], ["Tm", 0.4677, 0.9375, 0.5295], ["Tm", 0.4868, 0.0113, 0.9396], ["O", 0.6313, 0.3247, 0.7693], ["N", 0.4654, 0.0041, 0.6443], ["O", 0.7123, 0.0351, 0.9497], ["O", 0.5198, 0.1374, 0.5528], ["Tm", 0.5569, 0.7259, 0.8554], ["Tm", 0.8094, 0.2117, 0.7575], ["Tm", 0.4414, 0.8036, 0.6382], ["Tm", 0.6523, 0.6944, 0.5204], ["N", 0.917, 0.6583, 0.6461], ["Tm", 0.078, 0.5421, 0.9224], ["O", 0.2474, 0.5485, 0.9611], ["O", 0.8993, 0.1304, 0.5499], ["Tm", 0.2606, 0.0509, 0.6171], ["O", 0.2265, 0.8519, 0.6247], ["N", 0.2809, 0.9906, 0.9448], ["O", 0.912, 0.5045, 0.8857], ["O", 0.9559, 0.0628, 0.7655], ["N", 0.6995, 0.0579, 0.7279], ["O", 0.9692, 0.0917, 0.8802], ["Tm", 0.7363, 0.4866, 0.7785], ["O", 0.4645, 0.8048, 0.9532], ["Tm", 0.701, 0.5226, 0.9092], ["Tm", 0.5176, 0.1266, 0.7363], ["Tm", 0.6988, 0.9778, 0.6645], ["O", 0.3771, 0.4454, 0.717], ["O", 0.7355, 0.4822, 0.6579], ["N", 0.2169, 0.078, 0.8443]]}, "structure_after_r2scan": {"lattice_angstrom": [[10.88, 0.0, 0.0], [0.0, 10.88, 0.0], [0.0, 0.0, 31.262]], "sites_fractional": [["Si", 0.9714, 0.9565, 0.4403], ["Si", 0.2539, 0.2529, 0.4307], ["Si", 0.9742, 0.4862, 0.436], ["Si", 0.2771, 0.7773, 0.4469], ["Si", 0.4624, 0.9902, 0.4349], ["Si", 0.773, 0.2733, 0.4399], ["Si", 0.4525, 0.472, 0.4477], ["Si", 0.7475, 0.7554, 0.438], ["Si", 0.1156, 0.3763, 0.3915], ["Si", 0.3672, 0.1231, 0.3858], ["Si", 0.1271, 0.8671, 0.3945], ["Si", 0.3697, 0.6245, 0.3974], ["Si", 0.6168, 0.3775, 0.3984], ["Si", 0.8757, 0.1206, 0.396], ["Si", 0.6204, 0.8798, 0.3941], ["Si", 0.8635, 0.6243, 0.3916], ["Si", 0.9965, 0.2446, 0.3492], ["Si", 0.2421, 0.9934, 0.3474], ["Si", 0.999, 0.7453, 0.3499], ["Si", 0.2484, 0.5014, 0.3502], ["Si", 0.5025, 0.2516, 0.3494], ["Si", 0.7477, 0.0006, 0.3501], ["Si", 0.4981, 0.7489, 0.3511], ["Si", 0.742, 0.4953, 0.3497], ["Si", 0.125, 0.125, 0.3045], ["Si", 0.375, 0.375, 0.3045], ["Si", 0.125, 0.625, 0.3045], ["Si", 0.375, 0.875, 0.3045], ["Si", 0.625, 0.125, 0.3045], ["Si", 0.875, 0.375, 0.3045], ["Si", 0.625, 0.625, 0.3045], ["Si", 0.875, 0.875, 0.3045], ["Si", 0.0, 0.0, 0.261], ["Si", 0.25, 0.25, 0.261], ["Si", 0.0, 0.5, 0.261], ["Si", 0.25, 0.75, 0.261], ["Si", 0.5, 0.0, 0.261], ["Si", 0.75, 0.25, 0.261], ["Si", 0.5, 0.5, 0.261], ["Si", 0.75, 0.75, 0.261], ["Si", 0.125, 0.375, 0.2175], ["Si", 0.375, 0.125, 0.2175], ["Si", 0.125, 0.875, 0.2175], ["Si", 0.375, 0.625, 0.2175], ["Si", 0.625, 0.375, 0.2175], ["Si", 0.875, 0.125, 0.2175], ["Si", 0.625, 0.875, 0.2175], ["Si", 0.875, 0.625, 0.2175], ["Si", 0.0, 0.25, 0.174], ["Si", 0.25, 0.0, 0.174], ["Si", 0.0, 0.75, 0.174], ["Si", 0.25, 0.5, 0.174], ["Si", 0.5, 0.25, 0.174], ["Si", 0.75, 0.0, 0.174], ["Si", 0.5, 0.75, 0.174], ["Si", 0.75, 0.5, 0.174], ["Si", 0.125, 0.125, 0.1305], ["Si", 0.375, 0.375, 0.1305], ["Si", 0.125, 0.625, 0.1305], ["Si", 0.375, 0.875, 0.1305], ["Si", 0.625, 0.125, 0.1305], ["Si", 0.875, 0.375, 0.1305], ["Si", 0.625, 0.625, 0.1305], ["Si", 0.875, 0.875, 0.1305], ["Si", 0.0044, 0.9936, 0.0847], ["Si", 0.2458, 0.2523, 0.0867], ["Si", 0.9999, 0.5046, 0.0842], ["Si", 0.2512, 0.7511, 0.0846], ["Si", 0.5035, 0.9981, 0.085], ["Si", 0.7508, 0.2485, 0.0872], ["Si", 0.4995, 0.502, 0.0895], ["Si", 0.7554, 0.7495, 0.0853], ["Si", 0.1269, 0.3796, 0.0395], ["Si", 0.3698, 0.1244, 0.0445], ["Si", 0.1268, 0.8681, 0.0362], ["Si", 0.3931, 0.6343, 0.0438], ["Si", 0.6235, 0.3784, 0.0471], ["Si", 0.8762, 0.1243, 0.0426], ["Si", 0.6315, 0.8724, 0.0396], ["Si", 0.8865, 0.6373, 0.0381], ["Si", 0.0178, 0.2291, 0.9976], ["Si", 0.2361, 0.0192, 0.9961], ["Si", 0.9923, 0.7733, 0.9813], ["Si", 0.291, 0.4877, 0.0041], ["Si", 0.4771, 0.2713, 0.0049], ["Si", 0.7829, 0.9743, 0.9971], ["Si", 0.5378, 0.7257, 0.9924], ["Si", 0.73, 0.5252, 0.0058], ["Tm", 0.0257, 0.837, 0.6325], ["O", 0.9142, 0.549, 0.7354], ["Tm", 0.101, 0.1148, 0.5287], ["O", 0.3851, 0.3786, 0.983], ["N", 0.7184, 0.3132, 0.8933], ["O", 0.8769, 0.3791, 0.4508], ["O", 0.9628, 0.3943, 0.6074], ["O", 0.6313, 0.5835, 0.7347], ["N", 0.4566, 0.777, 0.5662], ["Tm", 0.7735, 0.9492, 0.7877], ["O", 0.5345, 0.5719, 0.8938], ["O", 0.6077, 0.8588, 0.8058], ["O", 0.7372, 0.6071, 0.8391], ["Tm", 0.9116, 0.6902, 0.8632], ["O", 0.1069, 0.1644, 0.6101], ["O", 0.9111, 0.0031, 0.6499], ["Tm", 0.742, 0.248, 0.957], ["Tm", 0.7231, 0.1136, 0.5393], ["Tm", 0.175, 0.3641, 0.5996], ["O", 0.1733, 0.8647, 0.7842], ["O", 0.7186, 0.1445, 0.6151], ["Tm", 0.2247, 0.4925, 0.5022], ["N", 0.2437, 0.3645, 0.7707], ["O", 0.6504, 0.5715, 0.5704], ["O", 0.2032, 0.3274, 0.8935], ["O", 0.2109, 0.7222, 0.4912], ["Tm", 0.2764, 0.7633, 0.9241], ["O", 0.0596, 0.8281, 0.5647], ["O", 0.7729, 0.1437, 0.8214], ["Tm", 0.1592, 0.1365, 0.9104], ["O", 0.0413, 0.6436, 0.8125], ["O", 0.9125, 0.3659, 0.7991], ["O", 0.2076, 0.1621, 0.4689], ["O", 0.5383, 0.2, 0.964], ["Tm", 0.4608, 0.4565, 0.78], ["O", 0.0746, 0.8809, 0.7013], ["O", 0.9293, 0.2589, 0.6954], ["Tm", 0.8961, 0.2852, 0.8644], ["O", 0.7471, 0.7885, 0.8937], ["O", 0.4527, 0.1672, 0.7954], ["Tm", 0.2914, 0.3082, 0.7021], ["O", 0.1301, 0.1306, 0.9851], ["Tm", 0.4034, 0.9874, 0.8268], ["O", 0.1607, 0.625, 0.7369], ["Tm", 0.2642, 0.9093, 0.7203], ["Tm", 0.2765, 0.601, 0.6829], ["O", 0.526, 0.0592, 0.8764], ["O", 0.8569, 0.6804, 0.5413], ["N", 0.6366, 0.6165, 0.9769], ["N", 0.3872, 0.8761, 0.4618], ["Tm", 0.4541, 0.5797, 0.5697], ["Tm", 0.5286, 0.1957, 0.6243], ["Tm", 0.0244, 0.0789, 0.7019], ["Tm", 0.9124, 0.1946, 0.6154], ["Tm", 0.3779, 0.4662, 0.9021], ["O", 0.2268, 0.1041, 0.6986], ["Tm", 0.5996, 0.2269, 0.8425], ["O", 0.8242, 0.7961, 0.7466], ["O", 0.253, 0.5366, 0.5675], ["O", 0.957, 0.2537, 0.9503], ["Tm", 0.5353, 0.7694, 0.7482], ["O", 0.0403, 0.9706, 0.4865], ["N", 0.2414, 0.5965, 0.8773], ["Tm", 0.3709, 0.208, 0.5137], ["O", 0.4915, 0.0849, 0.4746], ["O", 0.4451, 0.3717, 0.8453], ["O", 0.1656, 0.4306, 0.669], ["Tm", 0.5635, 0.4756, 0.6791], ["O", 0.3707, 0.8161, 0.8631], ["N", 0.8744, 0.8412, 0.4528], ["O", 0.6734, 0.926, 0.5351], ["O", 0.4474, 0.5899, 0.639], ["Tm", 0.2621, 0.6989, 0.8193], ["Tm", 0.0637, 0.0066, 0.8201], ["Tm", 0.8496, 0.9494, 0.9053], ["O", 0.6399, 0.8033, 0.6746], ["O", 0.4429, 0.6479, 0.7953], ["Tm", 0.9611, 0.4536, 0.6747], ["O", 0.2002, 0.3105, 0.5342], ["Tm", 0.837, 0.5536, 0.5937], ["N", 0.3467, 0.3581, 0.4573], ["O", 0.4493, 0.5338, 0.4964], ["O", 0.0396, 0.5481, 0.4782], ["Tm", 0.2502, 0.8246, 0.5575], ["O", 0.5058, 0.2813, 0.6905], ["N", 0.0477, 0.7204, 0.9327], ["O", 0.7227, 0.2173, 0.4831], ["O", 0.918, 0.8802, 0.837], ["O", 0.4248, 0.9441, 0.757], ["N", 0.2863, 0.028, 0.5511], ["Tm", 0.0197, 0.7539, 0.7527], ["Tm", 0.2894, 0.2635, 0.8274], ["Tm", 0.9977, 0.7554, 0.5041], ["O", 0.3361, 0.2648, 0.6237], ["Tm", 0.0753, 0.4766, 0.7763], ["O", 0.3817, 0.7614, 0.7017], ["Tm", 0.784, 0.6749, 0.6926], ["O", 0.7899, 0.4355, 0.9689], ["N", 0.8961, 0.8946, 0.9726], ["Tm", 0.4786, 0.9563, 0.53], ["Tm", 0.4948, 0.01, 0.9397], ["O", 0.6486, 0.3537, 0.7804], ["N", 0.4863, 0.0217, 0.653], ["O", 0.7185, 0.0371, 0.9521], ["O", 0.5243, 0.1561, 0.5557], ["Tm", 0.5796, 0.7354, 0.8601], ["Tm", 0.8133, 0.2221, 0.7581], ["Tm", 0.4639, 0.8143, 0.6392], ["Tm", 0.6771, 0.7296, 0.5284], ["N", 0.9362, 0.6636, 0.6459], ["Tm", 0.0984, 0.5143, 0.9172], ["O", 0.2599, 0.5599, 0.9594], ["O", 0.9135, 0.1455, 0.5511], ["Tm", 0.274, 0.0685, 0.6225], ["O", 0.246, 0.8593, 0.6299], ["N", 0.2873, 0.987, 0.9458], ["O", 0.9235, 0.4926, 0.886], ["O", 0.961, 0.0732, 0.7659], ["N", 0.7008, 0.0647, 0.7305], ["O", 0.9824, 0.0984, 0.8801], ["Tm", 0.7683, 0.5101, 0.7828], ["O", 0.4712, 0.7993, 0.9519], ["Tm", 0.7177, 0.5145, 0.9088], ["Tm", 0.5099, 0.1111, 0.7308], ["Tm", 0.7111, 0.991, 0.6654], ["O", 0.3935, 0.4822, 0.7151], ["O", 0.7537, 0.4906, 0.6586], ["N", 0.2314, 0.081, 0.8473]]}, "definitions": "The barrier for holes is the channel's valence edge less the insulator's, and that for electrons is the insulator's conduction edge less the channel's. By our own rule, the glass's valence edge passes over one filled level for every 20 anions, which in oxides usually puts it 0.2 to 0.7 eV under the highest, and with nitrogen can put it further. Its conduction edge passes over up to as many empty levels that are spread over fewer than ten atoms.", "run_times": ["r²SCAN and HSE06 on the channel's crystal in our DFT code (8 atoms): 26 s on 16 vCPUs (Intel Xeon).", "melt, quench and vibrations of the glass with PET-MAD, 6 runs (97 atoms): 1,436 to 1,879 s each on 4 vCPUs (AMD EPYC, Intel Xeon).", "r²SCAN relaxation of the glass in our DFT code, 6 runs (97 atoms): 157 to 690 s each on 16 vCPUs (AMD EPYC, Intel Xeon).", "levels of the glass in our DFT code, once with HSE06 and twice with dielectric-dependent PBE0, 6 runs (97 atoms): 220 to 539 s each on 16 vCPUs (AMD EPYC, Intel Xeon).", "melt and quench of the insulator on the channel with PET-MAD, 10 runs (216 atoms): 531 to 3,846 s each on 16 vCPUs (AMD EPYC, Intel Xeon).", "r²SCAN relaxation of the stack in our DFT code, 10 runs (216 atoms): 130 to 386 s each on 16 vCPUs (AMD EPYC, Intel Xeon)."]}